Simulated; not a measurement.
{"formula": "AgInTe2", "space_group": "I-42d", "property": "point defect", "of": {"defect": "Ag on In's site"}, "method": {"name": "DD-RSH-CAM supercell at one k-point, with the atoms held where r²SCAN+rVV10 left them after a search in PBEsol, and corrected for its size", "program": "VASP 6.6.1, with our DFT code for the band gap and the permittivities, and pydefect 0.10.1 for the correction", "known_error": "This sort of defect wasn't checked systematically, but donors' levels deeper than 0.1 eV were 0.4 eV from measured ones on average, and anion vacancies' 0.2 eV."}, "notes": ["Charges from +2 to −4 were calculated, in a supercell of 48 atoms whose images lie 12.1 Å apart. There, at one mean-value k-point, away from Γ, VASP relaxed 19 defect structures with PBEsol, and then, with r²SCAN+rVV10, the best at each charge that the defect held. A relaxation stops, often at its first step in the second functional, once it is predicted to gain under 4 meV more in the first or 8 meV in the second, and that gain is counted. One that runs out of steps may have up to 50 meV left. The size correction (after Kumagai and Oba) uses a static permittivity of 11.9 to 12.6 by axis.", "Where Ag has a partly filled d or f shell, its levels are less sure, since its structures and spins are r²SCAN's, and a hybrid too can misplace such a shell.", "Only the nearest neighbours are listed, so longer bonds may be left out.", "The remaining notes are on the crystal's structure and ground state.", "r²SCAN+rVV10 puts Cu's and Ag's filled d levels too high, so such a compound's gap is typically 0.6 to 1.1 eV too narrow, and can close.", "With spin–orbit coupling a gap in r²SCAN+rVV10 is usually too narrow, so it needn't be nearer the real one than the gap without."], "caution": "Some of these results are doubtful; see the notes after them.", "values": {"host_band_gap_eV": 1.26, "stable_charges": [0, -1, -2], "transition_levels": [{"charges": "0/-1", "above_valence_band_eV": null, "below_conduction_band_eV": null}, {"charges": "-1/-2", "above_valence_band_eV": null, "below_conduction_band_eV": null}]}, "structure": {"cell": {"a": 6.476, "c": 12.758}, "sites": [["Ag", "4a", 0, 0, 0], ["In", "4b", 0, 0, 0.5], ["Te", "8d", 0.2457, 0.25, 0.125]], "relaxed_in": "r²SCAN+rVV10", "starting_structure": "a measured one from the Crystallography Open Database"}, "ground_state": {"method": "r²SCAN+rVV10", "program": "our DFT code", "energy_above_hull_meV_per_atom": 0, "magnetic_order": "none"}, "notes_on_the_results": {"notes": ["VASP then ran DD-RSH-CAM on five of the defect's structures and on the perfect cell, with the atoms held. Those are the states that were stable in r²SCAN or might become so, and the hybrid hasn't tested any other charge. The valence-band top is the perfect cell's highest level, moved by r²SCAN's step from its k-point to the true top, and the gap of 1.3 eV is DD-RSH-CAM's by our DFT code. These values leave out spin–orbit coupling, which narrows the ground state's gap by 0.19 eV. DD-RSH-CAM's share of exact exchange falls from 100% at short range to 10% at long range, which is the inverse of the crystal's electronic permittivity, and is half way between at 0.4 Å.", "A carrier is widely spread in the hybrid. In so small a cell its exchange with itself and the size correction then make its level too deep, so that isn't settled. In our tests such acceptors came out 0.15 to 0.35 eV deeper than measured.", "A charge of +1 isn't counted, since its last carriers are probably the band's own, which only so small a cell holds near the defect.", "As the Fermi level rises through the gap, the defect's charge seems to go from +1 to 0, then −1, then −2. (+1/0) isn't settled, and came out 0.02 eV above the valence-band top and 1.24 eV below the conduction-band bottom. (0/−1) isn't settled, and came out 0.24 eV above the valence-band top and 1.02 eV below the conduction-band bottom. (−1/−2) isn't settled, and came out 0.65 eV above the valence-band top and 0.61 eV below the conduction-band bottom.", "Counting from the valence-band top, the study from r²SCAN+rVV10's energies, in HSE06's gap of 1.0 eV, has (0/−1) at 0.12 eV; (−1/−2) at 0.44 eV. That puts (0/−1) 0.87 eV and (−1/−2) 0.55 eV below HSE06's conduction-band bottom.", "At a charge of −2, it has 4 Te at 2.75 Å, where In had 4 Te at 2.81 Å. At a charge of −1, with one unpaired electron and 35% of the atoms' spin on two Te, it has 4 Te at 2.75 Å, where In had 4 Te at 2.81 Å. At a charge of 0, it has 4 Te at 2.75 Å, where In had 4 Te at 2.81 Å. At a charge of +1, with one unpaired electron and 41% of the atoms' spin on three Te, it has 4 Te at 2.75 Å, where In had 4 Te at 2.81 Å.", "At a charge of +1, 0 and −1 a carrier has a wide orbital, which in so small a cell gains up to 0.16 eV too much by exchange with itself, so it may be bound that much less."]}, "run_times": {"this_property": ["Our DFT code, r²SCAN DFPT permittivity and Born charges with their ground state (8 atoms, 147 k-points, 147-point k-mesh for the density and further k-points of its own for the field's response): 97 s on 4 vCPUs (AMD EPYC 9R45).", "Our DFT code, RPA@r²SCAN dielectric matrix at one q-point with its ground state (8 atoms, 4 k-points, 1,116 empty bands, 150 eV screening cutoff): 30 s on 16 vCPUs (AMD EPYC).", "Our DFT code, DD-RSH-CAM single point (8 atoms, 75 k-points): 57 s on 16 vCPUs (AMD EPYC).", "Our DFT code, r²SCAN single point, 2 runs (8 atoms): 7 s (32 k-points) and 9 s (147 k-points) on 4 vCPUs (Intel Xeon 6975P-C).", "Our DFT code, r²SCAN single point with band energies, 3 runs (8 atoms): from 8 s (5×5×5 k-mesh, bands at 3 k-points) to 17 s (5×5×5 k-mesh, bands at 61 k-points) on 4 vCPUs, summing to 37 s.", "Our DFT code, HSE06 single point, 2 runs (8 atoms, 75 k-points): 43 to 45 s each on 16 vCPUs (AMD EPYC).", "Our DFT code, r²SCAN DFPT Γ-point phonons, permittivity and Born charges with their ground state (8 atoms, 147 k-points, 147-point k-mesh for the density and further k-points of its own for the field's response): 68 s on 16 vCPUs (AMD EPYC).", "pydefect, finite-size charge corrections, 23 runs: 2 to 3 s each on 4 vCPUs, summing to 54 s.", "Its runs, timed or not, include those on the perfect crystal, and the semilocal search for the defect's structures."]}}